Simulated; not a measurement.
{"formula": "Nb3Al", "space_group": "Pm-3n", "property": "plasma frequency and Fermi velocity", "method": {"name": "r²SCAN", "program": "The DFT code and BoltzTraP2 26.3.1", "known_error": "In our tests on 28 metals, its plasma frequencies missed the measured ones by 13% in the median and were mostly too high, most of all in the magnets Fe and FeSn, at 1.7 and 2.6 times the measured."}, "notes": ["BoltzTraP2 interpolated the bands from 910 irreducible k-points. The sums over the Fermi surface are at 300 K, without spin–orbit coupling. The plasma frequency is Drude's, unscreened. All electrons are taken to have one mean free path λ, which isn't calculated. Correlations that make electrons heavier are left out."], "structure": {"cell": {"a": 5.184}, "sites": [["Nb", "6c", 0.25, 0, 0.5], ["Al", "2a", 0, 0, 0]], "relaxed_in": "r²SCAN", "starting_structure": "a calculated one from the Materials Project"}, "values": {"plasma_frequency_eV": 4.39, "rms_fermi_velocity_1e5_m_per_s": 2.75, "resistivity_times_mean_free_path_1e-16_ohm_m2": 7.63}, "ground_state": {"method": "r²SCAN", "program": "dft", "energy_above_hull_meV_per_atom": 37, "magnetic_order": "none"}, "run_times": {"this_property": ["r²SCAN single point with band energies, 3 runs (8 atoms, 500 k-points): from 7 s (bands at 35 k-points) to 10 s (bands at 168 k-points) on 4 vCPUs (AMD EPYC), summing to 27 s.", "r²SCAN single point with band energies, 6 runs (8 atoms, 500 k-points): from 4 s (bands at 320 k-points) to 13 s (bands at 385 k-points) on 16 vCPUs (AMD EPYC), summing to 58 s.", "BoltzTraP2, band interpolation and Boltzmann transport, 5 runs (8 atoms): from 4 s (8 bands, 35 irreducible k-points) to 18 s (10 bands, 910 irreducible k-points) on 4 vCPUs (AMD EPYC), summing to 38 s.", "Together these used 20 vCPU-minutes."]}}